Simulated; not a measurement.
{"material": "amorphous SiO₂/largely crystalline HfO₂ with an oxide layer of 50% W and 50% Zr, at 10.9×10¹⁴ cations/cm²", "family": "thinner and thicker dipole layers between amorphous silica and largely crystalline hafnia", "design": {"dopant": "Zr", "codopant": "W", "share": 50, "cations": 12}, "added_cations_1e14_per_cm2": {"W": 5.44, "Zr": 5.44}, "method": "Learned potentials made this structure. NEP89 quenched the two films, and PET-MAD relaxed them, and then, with every mass set to 25 u, melted the middle of the stack at 5000 K, held it at 3200 K for 4.5 ps, cooled it to 1400 K in 9 ps and then to 100 K, and relaxed it. r²SCAN at 500 eV (PAW, Γ point, dipole correction) then relaxed it for up to 12 steps, towards 0.12 eV/Å. Atoms tagged 0 stayed where the potentials put them, and those tagged 2 moved as one body. The undoped stacks' and crystalline oxides' values were calculated beforehand in the DFT code, with the same PAW files. A threshold shift is the vacuum step of a blank, which is the same stack with a layer of HfO₂, less this stack's. The blank's layer has as many cations as this one. What HSE06 adds to the blank is taken from a blank with eight. No cell was tested for whether bonds still join the silica to the hafnia.", "check_against_measurements": "At this dose the method failed its check. With La, Al and Y, mean shifts from the blank were 0.37 V off, where predicting no shift gives 0.29, though the three came out in the measured order. From the stack with no layer, which wasn't the check's zero, they were 0.20 V off. The measured values were interpolated or scaled from other doses, and the other elements and quantities are unchecked at this one. No measured shift was compared for W. No measured shift was compared for Zr.", "limits": "There is no silicon channel, gate metal or fixed charge, and the layer was put at the interface by hand. The potentials have no explicit long-range electrostatics. PET-MAD's energies favour large dipoles more than r²SCAN's do, so it probably exaggerates differences between layers. The slab's free faces can set its gap. The melt's height is fixed by an assumed volume for each oxide, which the added thickness mostly repeats.", "note": "This is one small glass. Its step scatters from glass to glass by 0.6 to 1.2 V, depending on the layer, so only the mean of many is a prediction. A state's shares are as the DFT code divides it among the atoms, and another division would give other shares.", "zero_of_the_shifts": "The blank only adds HfO₂ to HfO₂, which should shift nothing, yet its vacuum step lies 0.41 ± 0.05 V from that of the stack with no layer, for an unknown cause. So the zero of these shifts is unsure by about that much, and those from the blank were mostly more negative than the measured ones. This layer's mean shift is negative from the blank and positive from the stack with no layer, so the calculation doesn't show which way it moves a threshold.", "threshold_shift_of_all_cells_V": {"mean": -0.16, "standard_error": 0.068, "cells": 128, "mean_from_the_stack_with_no_layer": 0.25}, "r2SCAN": {"vacuum_step_hafnia_less_silica_eV": 0.321, "slab_gap_eV": 2.504, "highest_filled_state_shares": {"O": 0.94, "Si": 0.0, "Hf": 0.06, "W": 0.0, "Zr": 0.0}, "lowest_empty_state_shares": {"O": 0.38, "Si": 0.01, "Hf": 0.01, "W": 0.58, "Zr": 0.03}, "threshold_shift_V": -1.577, "largest_force_left_eV_per_angstrom": 0.075, "dopants": {"W": {"effective_coordination_number": 4.39, "oxygen_bond_angstrom": 1.826, "share_of_its_oxygens_on_Si": 0.08, "share_of_its_oxygens_on_Hf": 0.25}, "Zr": {"effective_coordination_number": 5.07, "oxygen_bond_angstrom": 2.073, "share_of_its_oxygens_on_Si": 0.19, "share_of_its_oxygens_on_Hf": 0.33}}, "Si_O_Si_bridges": 44, "oxygens_on_one_Si": 7, "O_O_bonds": 0}, "HSE06_on_that_structure": {"vacuum_step_hafnia_less_silica_eV": 0.303, "slab_gap_eV": 3.49}, "structure_from_the_learned_potentials": {"cell_angstrom": [10.5, 10.5, 32.0], "elements": "O Si Si O O Si Si O O Si O O Si O O O O O Si O O O O O O O O O Si O O Si O O O Si Si O O O Si O O O Si O O Si O O Si Si Si O Si O O O O Si O O Si Si Si O Si Si O O O O Hf Hf O Hf Hf O O O Hf Hf O O O O O O O O O O Hf O O O Hf Hf Hf O O O O O O Hf O Hf O O O O O O O O O Hf Hf Hf O O O Hf O O O Hf O O Hf Hf Hf O O Hf O O Hf O O Hf O Hf O O O O O O O O O W W O Zr Zr W O O O O O O Zr W O O Zr O O W O Zr O O O O W O O Zr O O O", "tags": "100010111110100100110000101010101110111100001000010111000110101000100110121112112212122212122221121221112221121211222221211111121211212222111122111111111111111111111111111111111111111111", "positions_angstrom": [[10.228, 0.214, 9.896], [2.773, 7.508, 6.255], [5.548, 6.995, 7.059], [3.584, 1.217, 8.0], [2.202, 1.29, 10.333], [3.217, 6.475, 8.765], [10.448, 4.271, 10.46], [0.233, 2.758, 9.996], [3.576, 0.521, 12.787], [2.816, 0.403, 14.234], [8.117, 2.556, 9.379], [2.497, 7.604, 7.854], [0.615, 1.331, 10.643], [8.548, 8.969, 6.097], [0.393, 4.509, 6.834], [10.096, 9.507, 14.114], [6.854, 7.806, 7.571], [10.115, 5.268, 9.196], [3.642, 1.191, 9.588], [5.884, 10.078, 12.051], [9.142, 8.653, 8.667], [6.147, 5.694, 6.297], [2.276, 0.732, 5.867], [8.913, 0.657, 7.634], [2.748, 6.682, 10.399], [10.33, 0.14, 5.49], [0.213, 1.074, 12.201], [8.212, 4.478, 7.541], [9.681, 0.319, 13.242], [4.796, 1.503, 5.717], [9.057, 4.124, 11.32], [2.027, 4.667, 6.787], [4.219, 10.303, 10.138], [8.425, 10.29, 12.378], [4.742, 2.284, 10.05], [0.05, 9.358, 9.088], [5.219, 3.787, 9.729], [3.954, 4.625, 10.312], [3.866, 0.913, 15.4], [3.405, 8.657, 11.799], [6.69, 4.342, 6.998], [7.545, 0.778, 5.374], [4.416, 7.71, 6.103], [2.776, 3.269, 6.378], [7.202, 0.388, 11.53], [5.593, 3.934, 8.14], [2.401, 5.958, 5.819], [9.656, 5.201, 7.649], [9.346, 6.672, 7.038], [7.302, 2.01, 11.776], [8.824, 0.057, 6.102], [2.872, 5.193, 11.377], [2.021, 8.012, 11.261], [1.09, 8.592, 10.084], [1.202, 10.078, 6.195], [2.55, 5.073, 8.275], [4.798, 6.534, 8.419], [7.64, 4.906, 15.302], [3.494, 5.367, 12.811], [6.364, 1.635, 6.131], [6.508, 4.216, 10.605], [6.475, 1.238, 7.713], [7.78, 3.232, 10.83], [3.366, 1.736, 6.484], [7.773, 1.135, 8.696], [0.888, 9.844, 7.785], [4.298, 10.019, 11.736], [8.456, 7.984, 7.363], [6.737, 3.186, 5.886], [1.323, 4.711, 11.25], [7.371, 0.143, 9.922], [1.851, 8.677, 5.601], [6.917, 3.91, 21.13], [4.574, 2.2, 26.201], [6.421, 9.156, 18.761], [7.852, 1.235, 22.573], [1.336, 7.928, 22.547], [2.823, 1.051, 26.625], [3.875, 2.86, 17.724], [9.654, 7.971, 22.236], [2.821, 10.117, 25.097], [6.326, 10.116, 25.096], [9.795, 0.253, 22.809], [4.573, 3.453, 24.619], [7.341, 2.692, 19.53], [6.326, 8.743, 26.566], [9.824, 8.742, 26.577], [8.084, 8.705, 24.614], [2.905, 1.856, 20.78], [2.821, 6.304, 26.626], [6.273, 10.277, 23.034], [4.574, 0.728, 24.81], [9.821, 4.862, 25.102], [8.073, 5.981, 24.806], [6.324, 1.051, 26.624], [4.155, 9.555, 20.663], [7.985, 6.626, 22.689], [4.573, 7.45, 26.197], [3.377, 5.698, 21.218], [1.065, 8.704, 24.614], [8.076, 3.455, 24.617], [1.281, 6.065, 21.475], [2.731, 0.058, 18.408], [6.125, 2.353, 22.32], [1.072, 0.732, 24.808], [2.82, 4.864, 25.104], [4.572, 5.978, 24.811], [1.412, 0.926, 22.156], [8.592, 2.998, 21.897], [6.325, 3.492, 26.572], [0.02, 0.863, 20.14], [8.076, 0.731, 24.805], [1.852, 7.796, 18.903], [9.549, 5.332, 22.997], [1.072, 3.453, 24.621], [2.819, 8.744, 26.565], [6.323, 6.303, 26.624], [8.076, 2.198, 26.199], [6.323, 4.864, 25.101], [6.943, 0.851, 18.948], [4.574, 8.703, 24.614], [9.279, 8.243, 19.395], [4.839, 4.21, 20.998], [4.169, 2.928, 22.605], [7.856, 0.207, 20.799], [7.738, 5.856, 20.731], [6.616, 5.123, 22.971], [8.075, 7.45, 26.197], [2.721, 4.878, 19.459], [9.819, 3.49, 26.575], [9.629, 9.591, 20.873], [3.57, 8.682, 19.006], [1.07, 7.451, 26.198], [3.097, 4.625, 22.906], [9.82, 6.299, 26.626], [9.824, 10.112, 25.099], [9.823, 1.047, 26.626], [1.071, 5.979, 24.81], [4.685, 9.045, 22.453], [1.081, 5.514, 17.466], [2.873, 1.679, 23.26], [10.427, 4.343, 21.494], [2.823, 3.493, 26.577], [1.072, 2.197, 26.203], [4.99, 1.198, 19.373], [9.095, 6.044, 17.354], [4.621, 7.001, 19.814], [9.753, 3.392, 16.746], [2.288, 9.447, 14.538], [0.022, 8.62, 16.582], [1.164, 7.502, 12.478], [6.329, 1.568, 14.354], [3.749, 5.363, 16.897], [5.296, 2.067, 15.605], [6.094, 8.078, 16.693], [0.333, 1.143, 16.685], [0.054, 7.343, 18.14], [6.584, 7.444, 19.838], [0.5, 2.55, 15.376], [1.128, 9.369, 21.227], [6.442, 7.878, 21.832], [1.611, 2.687, 18.522], [6.572, 6.747, 17.748], [10.008, 6.439, 14.852], [2.434, 6.683, 15.028], [0.952, 7.887, 14.481], [3.288, 1.63, 19.01], [1.633, 1.535, 14.278], [7.454, 9.146, 16.14], [10.084, 2.218, 18.708], [3.372, 7.377, 22.321], [4.452, 8.695, 17.127], [2.482, 4.43, 17.758], [4.813, 3.75, 15.098], [4.062, 5.707, 14.837], [5.527, 7.143, 15.218], [0.813, 2.78, 22.025], [9.389, 1.269, 14.562], [9.963, 3.954, 19.624], [9.252, 5.082, 15.825], [1.886, 3.482, 16.017], [8.69, 0.627, 17.906], [9.379, 10.26, 16.171], [2.72, 9.712, 23.036], [10.223, 3.859, 14.408], [6.233, 1.565, 17.05]]}, "structure_after_r2SCAN": {"cell_angstrom": [10.5, 10.5, 32.0], "elements": "O Si Si O O Si Si O O Si O O Si O O O O O Si O O O O O O O O O Si O O Si O O O Si Si O O O Si O O O Si O O Si O O Si Si Si O Si O O O O Si O O Si Si Si O Si Si O O O O Hf Hf O Hf Hf O O O Hf Hf O O O O O O O O O O Hf O O O Hf Hf Hf O O O O O O Hf O Hf O O O O O O O O O Hf Hf Hf O O O Hf O O O Hf O O Hf Hf Hf O O Hf O O Hf O O Hf O Hf O O O O O O O O O W W O Zr Zr W O O O O O O Zr W O O Zr O O W O Zr O O O O W O O Zr O O O", "tags": "100010111110100100110000101010101110111100001000010111000110101000100110121112112212122212122221121221112221121211222221211111121211212222111122111111111111111111111111111111111111111111", "positions_angstrom": [[10.233, 0.236, 9.856], [2.773, 7.508, 6.255], [5.548, 6.995, 7.059], [3.584, 1.217, 8.0], [2.239, 1.196, 10.305], [3.217, 6.475, 8.765], [10.505, 4.261, 10.434], [0.346, 2.785, 9.88], [3.758, 0.581, 12.687], [3.0, 0.503, 14.138], [8.151, 2.554, 9.352], [2.497, 7.604, 7.854], [0.655, 1.354, 10.561], [8.548, 8.969, 6.097], [0.393, 4.509, 6.834], [10.33, 9.589, 13.999], [6.854, 7.806, 7.571], [10.115, 5.268, 9.196], [3.686, 1.189, 9.584], [5.999, 9.977, 12.011], [9.142, 8.653, 8.667], [6.147, 5.694, 6.297], [2.276, 0.732, 5.867], [8.913, 0.657, 7.634], [2.754, 6.706, 10.372], [10.33, 0.14, 5.49], [0.229, 1.19, 12.106], [8.212, 4.478, 7.541], [9.787, 0.364, 13.167], [4.796, 1.503, 5.717], [9.128, 4.063, 11.296], [2.027, 4.667, 6.787], [4.368, 10.335, 10.08], [8.535, 10.269, 12.336], [4.717, 2.333, 10.061], [0.05, 9.358, 9.088], [5.24, 3.814, 9.738], [3.999, 4.705, 10.268], [4.0, 1.08, 15.3], [3.471, 8.696, 11.702], [6.69, 4.342, 6.998], [7.545, 0.778, 5.374], [4.416, 7.71, 6.103], [2.776, 3.269, 6.378], [7.286, 0.346, 11.52], [5.593, 3.934, 8.14], [2.401, 5.958, 5.819], [9.656, 5.201, 7.649], [9.346, 6.672, 7.038], [7.358, 1.972, 11.732], [8.824, 0.057, 6.102], [2.91, 5.231, 11.36], [2.068, 8.049, 11.232], [1.1, 8.606, 10.071], [1.202, 10.078, 6.195], [2.55, 5.073, 8.275], [4.798, 6.534, 8.419], [7.839, 5.016, 15.095], [3.579, 5.422, 12.757], [6.364, 1.635, 6.131], [6.554, 4.198, 10.597], [6.475, 1.238, 7.713], [7.826, 3.21, 10.814], [3.366, 1.736, 6.484], [7.773, 1.135, 8.696], [0.888, 9.844, 7.785], [4.42, 10.014, 11.674], [8.456, 7.984, 7.363], [6.737, 3.186, 5.886], [1.371, 4.719, 11.22], [7.411, 0.122, 9.902], [1.851, 8.677, 5.601], [7.14, 4.105, 20.882], [4.798, 2.389, 25.918], [6.714, 9.272, 18.459], [8.076, 1.416, 22.318], [1.576, 8.09, 22.296], [3.047, 1.241, 26.342], [4.067, 2.949, 17.428], [9.885, 8.147, 21.994], [3.045, 10.307, 24.815], [6.55, 10.305, 24.813], [10.019, 0.425, 22.536], [4.798, 3.642, 24.336], [7.579, 2.833, 19.286], [6.55, 8.932, 26.283], [10.048, 8.932, 26.294], [8.309, 8.894, 24.331], [3.141, 1.929, 20.462], [3.046, 6.494, 26.343], [6.486, 10.466, 22.746], [4.798, 0.918, 24.527], [10.045, 5.052, 24.819], [8.297, 6.17, 24.523], [6.549, 1.24, 26.341], [4.395, 9.675, 20.373], [8.233, 6.822, 22.453], [4.797, 7.64, 25.915], [3.599, 5.869, 20.944], [1.29, 8.894, 24.331], [8.3, 3.644, 24.334], [1.502, 6.236, 21.198], [2.833, 0.114, 18.15], [6.368, 2.539, 22.06], [1.297, 0.921, 24.526], [3.044, 5.053, 24.821], [4.796, 6.167, 24.528], [1.635, 1.087, 21.891], [8.831, 3.181, 21.617], [6.549, 3.682, 26.289], [0.245, 1.012, 19.9], [8.3, 0.921, 24.523], [2.083, 7.82, 18.694], [9.782, 5.521, 22.726], [1.296, 3.643, 24.339], [3.043, 8.933, 26.283], [6.547, 6.492, 26.342], [8.3, 2.388, 25.916], [6.547, 5.054, 24.818], [7.168, 1.009, 18.725], [4.799, 8.892, 24.331], [9.485, 8.353, 19.19], [5.07, 4.379, 20.728], [4.409, 3.112, 22.356], [8.08, 0.368, 20.548], [7.985, 6.027, 20.472], [6.844, 5.309, 22.689], [8.299, 7.64, 25.914], [2.932, 4.961, 19.217], [10.043, 3.68, 26.293], [9.849, 9.744, 20.638], [3.764, 8.786, 18.753], [1.294, 7.641, 25.916], [3.322, 4.801, 22.624], [10.044, 6.488, 26.343], [10.048, 10.302, 24.816], [10.047, 1.237, 26.344], [1.295, 6.168, 24.527], [4.913, 9.211, 22.182], [1.293, 5.583, 17.191], [3.104, 1.862, 22.961], [10.645, 4.501, 21.24], [3.047, 3.683, 26.294], [1.297, 2.387, 25.921], [5.171, 1.211, 18.954], [9.288, 6.116, 17.173], [4.856, 7.133, 19.557], [9.954, 3.475, 16.54], [2.502, 9.545, 14.456], [0.249, 8.649, 16.444], [1.265, 7.513, 12.458], [6.391, 1.575, 14.127], [4.001, 5.465, 16.719], [5.482, 2.2, 15.422], [6.355, 8.24, 16.509], [0.579, 1.247, 16.486], [0.265, 7.367, 18.012], [6.835, 7.588, 19.595], [0.7, 2.634, 15.181], [1.348, 9.513, 20.957], [6.678, 8.051, 21.57], [1.822, 2.795, 18.262], [6.806, 6.873, 17.526], [10.23, 6.494, 14.68], [2.713, 6.842, 14.931], [1.177, 7.975, 14.471], [3.461, 1.681, 18.705], [1.791, 1.604, 14.057], [7.734, 9.277, 15.92], [10.281, 2.376, 18.515], [3.598, 7.542, 22.055], [4.696, 8.848, 16.918], [2.701, 4.513, 17.528], [5.104, 3.893, 14.88], [4.336, 5.846, 14.715], [5.772, 7.302, 15.031], [1.072, 2.948, 21.704], [9.494, 1.323, 14.463], [10.213, 4.153, 19.353], [9.446, 5.167, 15.644], [2.093, 3.591, 15.75], [8.927, 0.763, 17.728], [9.612, 10.327, 16.057], [2.956, 9.892, 22.746], [10.382, 3.908, 14.199], [6.536, 1.796, 16.804]]}, "run_times": ["melt and quench of 2 cells with the learned potential PET-MAD, 64 runs (186 atoms): 4,592 to 6,851 s each on 4 vCPUs (AMD EPYC).", "r²SCAN relaxation, 128 runs (186 atoms): 148 to 1,033 s each on 16 vCPUs (AMD EPYC, Intel Xeon).", "HSE06 single point, 4 runs (186 atoms): 611 to 1,264 s each on 16 vCPUs (AMD EPYC, Intel Xeon)."]}